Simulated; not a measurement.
{"series": "Responses to fields and strains: Hf0.25Zr0.75O2 with n Mg on cation sites and n anion vacancies, in a cell of 32 formula units, stress-free", "what_changes": "the number n", "about": "These values are gathered from the members' own records, and the series may have further members that aren't given here. A pair of members is compared in the methods that have both. The methods disagree on it if two put it in opposite orders, each by more than any stated margin, and it's otherwise too close to tell if one is within that margin. Signs are counted likewise. A percentage is null where the mean size is within the margin. Agreement between methods doesn't show that they're right.", "quantities": [{"quantity": "the polar phase's mean static permittivity", "methods_and_checks": ["DFT, for one domain at 0 K, from structures that the learned potential PET-MAD proposed. Each functional has its own relaxations. Against measurements, the static permittivity of stress-free cells in r²SCAN+rVV10 had errors of −31 to +145% (8 values) in HfO2 and its alloys and −11 to +27% (6 values) in ZrO2 and its alloys."], "members": [{"member": "n = 0 (Zr24Hf8O64)", "r²SCAN+rVV10": 23.9, "r²SCAN": 24.7, "PBEsol": 25.3, "LDA": 23.6, "HSE06": 23.7}, {"member": "n = 1 (Zr24Hf7MgO63)", "r²SCAN+rVV10": 24.0, "r²SCAN": 24.8, "PBEsol": 25.3, "LDA": 23.8, "HSE06": 23.7}, {"member": "n = 2 (Zr23Hf7Mg2O62)", "r²SCAN+rVV10": 24.4, "r²SCAN": 24.8, "PBEsol": 25.6, "LDA": 24.7, "HSE06": 23.7}], "agreement": {"margin": 0.2, "all methods": {"on_each_member's_sign": {"agree": 3, "disagree": 0}, "on_each_pair's_order": {"agree": 0, "disagree": 0, "too_close_to_tell": 3}}, "r²SCAN against r²SCAN+rVV10": {"on_each_member's_sign": {"agree": 3, "disagree": 0}, "on_each_pair's_order": {"agree": 0, "disagree": 0, "too_close_to_tell": 3}, "mean_difference": 0.667, "mean_absolute_difference_as_percent_of_the_mean_size": 2.8, "mean_absolute_difference_in_changes_between_members_as_percent_of_their_mean_size": 80.0}, "PBEsol against r²SCAN+rVV10": {"on_each_member's_sign": {"agree": 3, "disagree": 0}, "on_each_pair's_order": {"agree": 2, "disagree": 0, "too_close_to_tell": 1}, "mean_difference": 1.3, "mean_absolute_difference_as_percent_of_the_mean_size": 5.4, "mean_absolute_difference_in_changes_between_members_as_percent_of_their_mean_size": 40.0}, "LDA against r²SCAN+rVV10": {"on_each_member's_sign": {"agree": 3, "disagree": 0}, "on_each_pair's_order": {"agree": 2, "disagree": 0, "too_close_to_tell": 1}, "mean_difference": -0.0667, "mean_absolute_difference_as_percent_of_the_mean_size": 1.1, "mean_absolute_difference_in_changes_between_members_as_percent_of_their_mean_size": 120.0}, "HSE06 against r²SCAN+rVV10": {"on_each_member's_sign": {"agree": 3, "disagree": 0}, "on_each_pair's_order": {"agree": 0, "disagree": 0, "too_close_to_tell": 3}, "mean_difference": -0.4, "mean_absolute_difference_as_percent_of_the_mean_size": 1.7, "mean_absolute_difference_in_changes_between_members_as_percent_of_their_mean_size": 100.0}}}, {"quantity": "the polar phase's e33, in C/m²", "methods_and_checks": ["DFT, for one domain at 0 K, from structures that the learned potential PET-MAD proposed. Each functional has its own relaxations. Signs are for an axis along the polarisation, as counted from the fluorite structure. This quantity wasn't checked against measurements in HfO2 or ZrO2."], "members": [{"member": "n = 0 (Zr24Hf8O64)", "r²SCAN+rVV10": -1.59, "r²SCAN": -1.43, "PBEsol": -1.5, "LDA": -1.69, "HSE06": -1.38}, {"member": "n = 1 (Zr24Hf7MgO63)", "r²SCAN+rVV10": -1.42, "r²SCAN": -1.28, "PBEsol": -1.34, "LDA": -1.54, "HSE06": -1.23}, {"member": "n = 2 (Zr23Hf7Mg2O62)", "r²SCAN": -0.68, "PBEsol": -0.75, "LDA": -0.82, "HSE06": -0.66}]}, {"quantity": "the polar phase's d33 with its plane clamped, in pm/V", "methods_and_checks": ["DFT, for one domain at 0 K, from structures that the learned potential PET-MAD proposed. Each functional has its own relaxations. Signs are for an axis along the polarisation, as counted from the fluorite structure. This quantity wasn't checked against measurements in HfO2 or ZrO2."], "members": [{"member": "n = 0 (Zr24Hf8O64)", "r²SCAN+rVV10": -4.15, "r²SCAN": -3.69, "PBEsol": -4.05, "LDA": -4.45, "HSE06": -3.43}, {"member": "n = 1 (Zr24Hf7MgO63)", "r²SCAN+rVV10": -3.74, "r²SCAN": -3.35, "PBEsol": -3.64, "LDA": -4.05, "HSE06": -3.13}, {"member": "n = 2 (Zr23Hf7Mg2O62)", "r²SCAN": -1.74, "PBEsol": -2.01, "LDA": -2.07, "HSE06": -1.67}]}, {"quantity": "the tetragonal phase's mean static permittivity", "methods_and_checks": ["DFT, for one domain at 0 K, from structures that the learned potential PET-MAD proposed. Each functional has its own relaxations. Against measurements, the static permittivity of stress-free cells in r²SCAN+rVV10 had errors of −31 to +145% (8 values) in HfO2 and its alloys and −11 to +27% (6 values) in ZrO2 and its alloys."], "members": [{"member": "n = 0 (Zr24Hf8O64)", "r²SCAN+rVV10": 53.5, "r²SCAN": 65.2, "PBEsol": 56.6, "LDA": 42.8, "HSE06": 56.9}, {"member": "n = 1 (Zr24Hf7MgO63)", "r²SCAN+rVV10": 51.9, "r²SCAN": 62.7, "PBEsol": 55.9, "LDA": 41.2, "HSE06": 56.7}, {"member": "n = 2 (Zr23Hf7Mg2O62)", "note": "In r²SCAN and HSE06 the tetragonal cell has distorted with the cell's own period, and only 53% of the Hf and Zr that could have eight bonds keep them. That can halve its permittivity. The other methods are in a less distorted form.", "r²SCAN+rVV10": 39.1, "r²SCAN": 31.9, "PBEsol": 43.6, "LDA": 37.9, "HSE06": 30.5}], "agreement": {"margin": 0.4, "all methods": {"on_each_member's_sign": {"agree": 3, "disagree": 0}, "on_each_pair's_order": {"agree": 2, "disagree": 0, "too_close_to_tell": 1}}, "r²SCAN against r²SCAN+rVV10": {"on_each_member's_sign": {"agree": 3, "disagree": 0}, "on_each_pair's_order": {"agree": 3, "disagree": 0}, "mean_difference": 5.1, "mean_absolute_difference_as_percent_of_the_mean_size": 20.6, "mean_absolute_difference_in_changes_between_members_as_percent_of_their_mean_size": 131.3}, "PBEsol against r²SCAN+rVV10": {"on_each_member's_sign": {"agree": 3, "disagree": 0}, "on_each_pair's_order": {"agree": 3, "disagree": 0}, "mean_difference": 3.87, "mean_absolute_difference_as_percent_of_the_mean_size": 8.0, "mean_absolute_difference_in_changes_between_members_as_percent_of_their_mean_size": 9.7}, "LDA against r²SCAN+rVV10": {"on_each_member's_sign": {"agree": 3, "disagree": 0}, "on_each_pair's_order": {"agree": 3, "disagree": 0}, "mean_difference": -7.53, "mean_absolute_difference_as_percent_of_the_mean_size": 15.6, "mean_absolute_difference_in_changes_between_members_as_percent_of_their_mean_size": 66.0}, "HSE06 against r²SCAN+rVV10": {"on_each_member's_sign": {"agree": 3, "disagree": 0}, "on_each_pair's_order": {"agree": 2, "disagree": 0, "too_close_to_tell": 1}, "mean_difference": -0.133, "mean_absolute_difference_as_percent_of_the_mean_size": 11.6, "mean_absolute_difference_in_changes_between_members_as_percent_of_their_mean_size": 93.1}}}, {"quantity": "the monoclinic phase's mean static permittivity", "methods_and_checks": ["DFT, for one domain at 0 K, from structures that the learned potential PET-MAD proposed. Each functional has its own relaxations. Against measurements, the static permittivity of stress-free cells in r²SCAN+rVV10 had errors of −31 to +145% (8 values) in HfO2 and its alloys and −11 to +27% (6 values) in ZrO2 and its alloys."], "members": [{"member": "n = 0 (Zr24Hf8O64)", "r²SCAN+rVV10": 19.1, "r²SCAN": 19.5, "PBEsol": 20.0, "LDA": 19.0, "HSE06": 18.7}, {"member": "n = 1 (Zr24Hf7MgO63)", "r²SCAN+rVV10": 18.8, "r²SCAN": 19.2, "PBEsol": 19.8, "LDA": 18.7, "HSE06": 18.5}, {"member": "n = 2 (Zr23Hf7Mg2O62)", "r²SCAN+rVV10": 18.2, "r²SCAN": 18.6, "PBEsol": 19.1, "LDA": 18.1, "HSE06": 18.0}], "agreement": {"margin": 0.2, "all methods": {"on_each_member's_sign": {"agree": 3, "disagree": 0}, "on_each_pair's_order": {"agree": 2, "disagree": 0, "too_close_to_tell": 1}}, "r²SCAN against r²SCAN+rVV10": {"on_each_member's_sign": {"agree": 3, "disagree": 0}, "on_each_pair's_order": {"agree": 3, "disagree": 0}, "mean_difference": 0.4, "mean_absolute_difference_as_percent_of_the_mean_size": 2.1, "mean_absolute_difference_in_changes_between_members_as_percent_of_their_mean_size": 0.0}, "PBEsol against r²SCAN+rVV10": {"on_each_member's_sign": {"agree": 3, "disagree": 0}, "on_each_pair's_order": {"agree": 2, "disagree": 0, "too_close_to_tell": 1}, "mean_difference": 0.933, "mean_absolute_difference_as_percent_of_the_mean_size": 5.0, "mean_absolute_difference_in_changes_between_members_as_percent_of_their_mean_size": 11.1}, "LDA against r²SCAN+rVV10": {"on_each_member's_sign": {"agree": 3, "disagree": 0}, "on_each_pair's_order": {"agree": 3, "disagree": 0}, "mean_difference": -0.1, "mean_absolute_difference_as_percent_of_the_mean_size": 0.5, "mean_absolute_difference_in_changes_between_members_as_percent_of_their_mean_size": 0.0}, "HSE06 against r²SCAN+rVV10": {"on_each_member's_sign": {"agree": 3, "disagree": 0}, "on_each_pair's_order": {"agree": 2, "disagree": 0, "too_close_to_tell": 1}, "mean_difference": -0.3, "mean_absolute_difference_as_percent_of_the_mean_size": 1.6, "mean_absolute_difference_in_changes_between_members_as_percent_of_their_mean_size": 22.2}}}]}